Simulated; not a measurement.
{"series": "On β-ZrF₄(100), one Zr atom takes one CH₃COO after another", "what_changes": "their number", "about": "These values are gathered from the members' own records, and the series may have further members that aren't given here. A pair of members is compared in the methods that have both. The methods disagree on it if two put it in opposite orders, each by more than any stated margin, and it's otherwise too close to tell if one is within that margin. Signs are counted likewise. A percentage is null where the mean size is within the margin. Agreement between methods doesn't show that they're right.", "quantities": [{"quantity": "the energy to take up the last ligand from its acid, in eV", "methods_and_checks": ["A model of a step in thermal atomic layer etching. Materials and reagents are varied systematically, so this pair needn't be a known or workable etch. Each value is the energy of its equation's right side less the left, so a large positive one is a very unfavourable step. What isn't in square brackets is a gas. Each gas is the one written molecule, though some would condense or form dimers, as those of Al and Ga do strongly. Plane-wave PAW DFT, with no zero-point terms. Learned potentials proposed the structures, r²SCAN+rVV10 converged them, and any other method is a single point on those. RPBE has no dispersion term, so can put a state that dispersion binds, as it does a large adsorbed molecule, far too high. This sort missed our check against the temperatures at which chlorosilanes and TiCl₄ begin to etch fluoride powders, which tests only an order. Over 17 cases, the energy of an atom's whole removal from one flat face in r²SCAN+rVV10 put 28 of 38 like pairs (74%) in the measured order, where the mark was 75% and chance gives 50%. Those cases rest on seven slabs, and no other ligand or sort of surface was tested. With two or more ligands on the atom, one search alone can miss a far lower form. "], "members": [{"member": "1", "note": "[surface] + CH₃COOH → [Zr with 1 CH₃COO] + HF.", "r²SCAN+rVV10": -0.7, "HSE06-D3(BJ)": -0.69, "rev-vdW-DF2": -0.52, "RPBE": 0.21, "ωB97M-V": -0.74}, {"member": "2", "note": "[Zr with 1 CH₃COO] + CH₃COOH → [Zr with 2 CH₃COO] + HF.", "r²SCAN+rVV10": -0.43, "HSE06-D3(BJ)": -0.39, "rev-vdW-DF2": -0.23, "RPBE": 0.52, "ωB97M-V": -0.48}, {"member": "3", "note": "[Zr with 2 CH₃COO] + CH₃COOH → [Zr with 3 CH₃COO] + HF.", "r²SCAN+rVV10": -0.31, "HSE06-D3(BJ)": -0.28, "rev-vdW-DF2": -0.19, "RPBE": 0.44, "ωB97M-V": -0.35}, {"member": "4", "note": "[Zr with 3 CH₃COO] + CH₃COOH → [Zr with 4 CH₃COO] + HF. By a learned potential, the surface with 4 CH₃COO on its Zr atom and 4 F fewer is metastable by about 0.7 eV.", "r²SCAN+rVV10": 0.81, "HSE06-D3(BJ)": 0.99, "rev-vdW-DF2": 0.87, "RPBE": 1.77, "ωB97M-V": 0.77}], "agreement": {"margin": 0.03, "all methods but RPBE": {"on_each_member's_sign": {"agree": 4, "disagree": 0}, "on_each_pair's_order": {"agree": 6, "disagree": 0}}, "all methods": {"on_each_member's_sign": {"agree": 1, "disagree": 3}, "on_each_pair's_order": {"agree": 5, "disagree": 1}}, "HSE06-D3(BJ) against r²SCAN+rVV10": {"on_each_member's_sign": {"agree": 4, "disagree": 0}, "on_each_pair's_order": {"agree": 6, "disagree": 0}, "mean_difference": 0.065, "mean_absolute_difference_as_percent_of_the_mean_size": 11.6, "mean_absolute_difference_in_changes_between_members_as_percent_of_their_mean_size": 11.2}, "rev-vdW-DF2 against r²SCAN+rVV10": {"on_each_member's_sign": {"agree": 4, "disagree": 0}, "on_each_pair's_order": {"agree": 6, "disagree": 0}, "mean_difference": 0.14, "mean_absolute_difference_as_percent_of_the_mean_size": 24.9, "mean_absolute_difference_in_changes_between_members_as_percent_of_their_mean_size": 10.3}, "ωB97M-V against r²SCAN+rVV10": {"on_each_member's_sign": {"agree": 4, "disagree": 0}, "on_each_pair's_order": {"agree": 6, "disagree": 0}, "mean_difference": -0.0425, "mean_absolute_difference_as_percent_of_the_mean_size": 7.6, "mean_absolute_difference_in_changes_between_members_as_percent_of_their_mean_size": 0.6}, "RPBE against r²SCAN+rVV10": {"on_each_member's_sign": {"agree": 1, "disagree": 3}, "on_each_pair's_order": {"agree": 5, "disagree": 1}, "mean_difference": 0.892, "mean_absolute_difference_as_percent_of_the_mean_size": 158.7, "mean_absolute_difference_in_changes_between_members_as_percent_of_their_mean_size": 14.4}}}, {"quantity": "the energy for the atom to leave with its ligands, in eV", "methods_and_checks": ["A model of a step in thermal atomic layer etching. Materials and reagents are varied systematically, so this pair needn't be a known or workable etch. Each value is the energy of its equation's right side less the left, so a large positive one is a very unfavourable step. What isn't in square brackets is a gas. Each gas is the one written molecule, though some would condense or form dimers, as those of Al and Ga do strongly. Plane-wave PAW DFT, with no zero-point terms. Learned potentials proposed the structures, r²SCAN+rVV10 converged them, and any other method is a single point on those. RPBE has no dispersion term, so can put a state that dispersion binds, as it does a large adsorbed molecule, far too high. This sort missed our check against the temperatures at which chlorosilanes and TiCl₄ begin to etch fluoride powders, which tests only an order. Over 17 cases, the energy of an atom's whole removal from one flat face in r²SCAN+rVV10 put 28 of 38 like pairs (74%) in the measured order, where the mark was 75% and chance gives 50%. Those cases rest on seven slabs, and no other ligand or sort of surface was tested. With two or more ligands on the atom, one search alone can miss a far lower form. "], "members": [{"member": "1", "note": "[Zr with 1 CH₃COO] → [vacancy] + ZrF₃(CH₃COO).", "r²SCAN+rVV10": 4.24, "HSE06-D3(BJ)": 3.9, "rev-vdW-DF2": 3.25, "RPBE": 0.77, "ωB97M-V": 4.32}, {"member": "2", "note": "[Zr with 2 CH₃COO] → [vacancy] + ZrF₂(CH₃COO)₂.", "r²SCAN+rVV10": 4.75, "HSE06-D3(BJ)": 4.39, "rev-vdW-DF2": 3.63, "RPBE": 0.61, "ωB97M-V": 4.84}, {"member": "3", "note": "[Zr with 3 CH₃COO] → [vacancy] + ZrF(CH₃COO)₃.", "r²SCAN+rVV10": 5.1, "HSE06-D3(BJ)": 4.76, "rev-vdW-DF2": 3.93, "RPBE": 0.52, "ωB97M-V": 5.24}, {"member": "4", "note": "[Zr with 4 CH₃COO] → [vacancy] + Zr(CH₃COO)₄. By a learned potential, the surface with 4 CH₃COO on its Zr atom and 4 F fewer is metastable by about 0.7 eV.", "r²SCAN+rVV10": 4.45, "HSE06-D3(BJ)": 3.98, "rev-vdW-DF2": 3.3, "RPBE": -0.76, "ωB97M-V": 4.62}], "agreement": {"margin": 0.03, "all methods but RPBE": {"on_each_member's_sign": {"agree": 4, "disagree": 0}, "on_each_pair's_order": {"agree": 6, "disagree": 0}}, "all methods": {"on_each_member's_sign": {"agree": 3, "disagree": 1}, "on_each_pair's_order": {"agree": 2, "disagree": 4}}, "HSE06-D3(BJ) against r²SCAN+rVV10": {"on_each_member's_sign": {"agree": 4, "disagree": 0}, "on_each_pair's_order": {"agree": 6, "disagree": 0}, "mean_difference": -0.378, "mean_absolute_difference_as_percent_of_the_mean_size": 8.1, "mean_absolute_difference_in_changes_between_members_as_percent_of_their_mean_size": 14.2}, "rev-vdW-DF2 against r²SCAN+rVV10": {"on_each_member's_sign": {"agree": 4, "disagree": 0}, "on_each_pair's_order": {"agree": 6, "disagree": 0}, "mean_difference": -1.11, "mean_absolute_difference_as_percent_of_the_mean_size": 23.9, "mean_absolute_difference_in_changes_between_members_as_percent_of_their_mean_size": 19.8}, "ωB97M-V against r²SCAN+rVV10": {"on_each_member's_sign": {"agree": 4, "disagree": 0}, "on_each_pair's_order": {"agree": 6, "disagree": 0}, "mean_difference": 0.12, "mean_absolute_difference_as_percent_of_the_mean_size": 2.6, "mean_absolute_difference_in_changes_between_members_as_percent_of_their_mean_size": 11.1}, "RPBE against r²SCAN+rVV10": {"on_each_member's_sign": {"agree": 3, "disagree": 1}, "on_each_pair's_order": {"agree": 2, "disagree": 4}, "mean_difference": -4.35, "mean_absolute_difference_as_percent_of_the_mean_size": 93.9, "mean_absolute_difference_in_changes_between_members_as_percent_of_their_mean_size": 196.5}}}, {"quantity": "the energy of the whole removal from this site, in eV", "methods_and_checks": ["A model of a step in thermal atomic layer etching. Materials and reagents are varied systematically, so this pair needn't be a known or workable etch. Each value is the energy of its equation's right side less the left, so a large positive one is a very unfavourable step. What isn't in square brackets is a gas. Each gas is the one written molecule, though some would condense or form dimers, as those of Al and Ga do strongly. Plane-wave PAW DFT, with no zero-point terms. Learned potentials proposed the structures, r²SCAN+rVV10 converged them, and any other method is a single point on those. RPBE has no dispersion term, so can put a state that dispersion binds, as it does a large adsorbed molecule, far too high. This sort missed our check against the temperatures at which chlorosilanes and TiCl₄ begin to etch fluoride powders, which tests only an order. Over 17 cases, the energy of an atom's whole removal from one flat face in r²SCAN+rVV10 put 28 of 38 like pairs (74%) in the measured order, where the mark was 75% and chance gives 50%. Those cases rest on seven slabs, and no other ligand or sort of surface was tested. With two or more ligands on the atom, one search alone can miss a far lower form. "], "members": [{"member": "1", "note": "[surface] + CH₃COOH → [vacancy] + ZrF₃(CH₃COO) + HF.", "r²SCAN+rVV10": 3.54, "HSE06-D3(BJ)": 3.21, "rev-vdW-DF2": 2.73, "RPBE": 0.98, "ωB97M-V": 3.58}, {"member": "2", "note": "[surface] + 2 CH₃COOH → [vacancy] + ZrF₂(CH₃COO)₂ + 2 HF.", "r²SCAN+rVV10": 3.62, "HSE06-D3(BJ)": 3.31, "rev-vdW-DF2": 2.88, "RPBE": 1.34, "ωB97M-V": 3.62}, {"member": "3", "note": "[surface] + 3 CH₃COOH → [vacancy] + ZrF(CH₃COO)₃ + 3 HF.", "r²SCAN+rVV10": 3.66, "HSE06-D3(BJ)": 3.4, "rev-vdW-DF2": 2.99, "RPBE": 1.7, "ωB97M-V": 3.66}, {"member": "4", "note": "[surface] + 4 CH₃COOH → [vacancy] + Zr(CH₃COO)₄ + 4 HF.", "r²SCAN+rVV10": 3.82, "HSE06-D3(BJ)": 3.6, "rev-vdW-DF2": 3.22, "RPBE": 2.19, "ωB97M-V": 3.82}], "agreement": {"margin": 0.03, "all methods but RPBE": {"on_each_member's_sign": {"agree": 4, "disagree": 0}, "on_each_pair's_order": {"agree": 6, "disagree": 0}}, "all methods": {"on_each_member's_sign": {"agree": 4, "disagree": 0}, "on_each_pair's_order": {"agree": 6, "disagree": 0}}, "HSE06-D3(BJ) against r²SCAN+rVV10": {"on_each_member's_sign": {"agree": 4, "disagree": 0}, "on_each_pair's_order": {"agree": 6, "disagree": 0}, "mean_difference": -0.28, "mean_absolute_difference_as_percent_of_the_mean_size": 7.7, "mean_absolute_difference_in_changes_between_members_as_percent_of_their_mean_size": 43.2}, "rev-vdW-DF2 against r²SCAN+rVV10": {"on_each_member's_sign": {"agree": 4, "disagree": 0}, "on_each_pair's_order": {"agree": 6, "disagree": 0}, "mean_difference": -0.705, "mean_absolute_difference_as_percent_of_the_mean_size": 19.3, "mean_absolute_difference_in_changes_between_members_as_percent_of_their_mean_size": 79.5}, "ωB97M-V against r²SCAN+rVV10": {"on_each_member's_sign": {"agree": 4, "disagree": 0}, "on_each_pair's_order": {"agree": 6, "disagree": 0}, "mean_difference": 0.01, "mean_absolute_difference_as_percent_of_the_mean_size": 0.3, "mean_absolute_difference_in_changes_between_members_as_percent_of_their_mean_size": 13.6}, "RPBE against r²SCAN+rVV10": {"on_each_member's_sign": {"agree": 4, "disagree": 0}, "on_each_pair's_order": {"agree": 6, "disagree": 0}, "mean_difference": -2.11, "mean_absolute_difference_as_percent_of_the_mean_size": 57.6, "mean_absolute_difference_in_changes_between_members_as_percent_of_their_mean_size": 353.4}}}, {"quantity": "the energy of the whole removal from the bulk crystal, in eV", "methods_and_checks": ["A model of a step in thermal atomic layer etching. Materials and reagents are varied systematically, so this pair needn't be a known or workable etch. Each value is the energy of its equation's right side less the left, so a large positive one is a very unfavourable step. What isn't in square brackets is a gas. Each gas is the one written molecule, though some would condense or form dimers, as those of Al and Ga do strongly. Plane-wave PAW DFT, with no zero-point terms. Learned potentials proposed the structures, r²SCAN+rVV10 converged them, and any other method is a single point on those. RPBE has no dispersion term, so can put a state that dispersion binds, as it does a large adsorbed molecule, far too high. This sort missed our check against the temperatures at which chlorosilanes and TiCl₄ begin to etch fluoride powders, which tests only an order. Over 17 cases, the energy of an atom's whole removal from one flat face in r²SCAN+rVV10 put 28 of 38 like pairs (74%) in the measured order, where the mark was 75% and chance gives 50%. Those cases rest on seven slabs, and no other ligand or sort of surface was tested. With two or more ligands on the atom, one search alone can miss a far lower form. "], "members": [{"member": "1", "note": "[Zr's share of the crystal] + CH₃COOH → ZrF₃(CH₃COO) + HF.", "r²SCAN+rVV10": 2.69, "HSE06-D3(BJ)": 2.4, "rev-vdW-DF2": 2.06, "RPBE": 0.71, "ωB97M-V": 2.71}, {"member": "2", "note": "[Zr's share of the crystal] + 2 CH₃COOH → ZrF₂(CH₃COO)₂ + 2 HF.", "r²SCAN+rVV10": 2.76, "HSE06-D3(BJ)": 2.5, "rev-vdW-DF2": 2.2, "RPBE": 1.07, "ωB97M-V": 2.75}, {"member": "3", "note": "[Zr's share of the crystal] + 3 CH₃COOH → ZrF(CH₃COO)₃ + 3 HF.", "r²SCAN+rVV10": 2.8, "HSE06-D3(BJ)": 2.58, "rev-vdW-DF2": 2.31, "RPBE": 1.42, "ωB97M-V": 2.79}, {"member": "4", "note": "[Zr's share of the crystal] + 4 CH₃COOH → Zr(CH₃COO)₄ + 4 HF.", "r²SCAN+rVV10": 2.97, "HSE06-D3(BJ)": 2.79, "rev-vdW-DF2": 2.55, "RPBE": 1.91, "ωB97M-V": 2.95}], "agreement": {"margin": 0.03, "all methods but RPBE": {"on_each_member's_sign": {"agree": 4, "disagree": 0}, "on_each_pair's_order": {"agree": 6, "disagree": 0}}, "all methods": {"on_each_member's_sign": {"agree": 4, "disagree": 0}, "on_each_pair's_order": {"agree": 6, "disagree": 0}}, "HSE06-D3(BJ) against r²SCAN+rVV10": {"on_each_member's_sign": {"agree": 4, "disagree": 0}, "on_each_pair's_order": {"agree": 6, "disagree": 0}, "mean_difference": -0.237, "mean_absolute_difference_as_percent_of_the_mean_size": 8.5, "mean_absolute_difference_in_changes_between_members_as_percent_of_their_mean_size": 42.0}, "rev-vdW-DF2 against r²SCAN+rVV10": {"on_each_member's_sign": {"agree": 4, "disagree": 0}, "on_each_pair's_order": {"agree": 6, "disagree": 0}, "mean_difference": -0.525, "mean_absolute_difference_as_percent_of_the_mean_size": 18.7, "mean_absolute_difference_in_changes_between_members_as_percent_of_their_mean_size": 79.5}, "ωB97M-V against r²SCAN+rVV10": {"on_each_member's_sign": {"agree": 4, "disagree": 0}, "on_each_pair's_order": {"agree": 6, "disagree": 0}, "mean_difference": -0.005, "mean_absolute_difference_as_percent_of_the_mean_size": 0.5, "mean_absolute_difference_in_changes_between_members_as_percent_of_their_mean_size": 13.6}, "RPBE against r²SCAN+rVV10": {"on_each_member's_sign": {"agree": 4, "disagree": 0}, "on_each_pair's_order": {"agree": 6, "disagree": 0}, "mean_difference": -1.53, "mean_absolute_difference_as_percent_of_the_mean_size": 54.5, "mean_absolute_difference_in_changes_between_members_as_percent_of_their_mean_size": 348.9}}}]}